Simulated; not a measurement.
{"material": "amorphous SiO₂/largely crystalline HfO₂ with an oxide layer of 50% Ba and 50% Sr", "family": "dipole layers between amorphous silica and largely crystalline hafnia", "design": {"dopant": "Ba", "codopant": "Sr", "share": 50}, "added_cations_1e14_per_cm2": {"Ba": 3.63, "Sr": 3.63}, "method": "Learned potentials made this structure. NEP89 quenched the two films, and PET-MAD relaxed them, and then, with every mass set to 25 u, melted the middle of the stack at 5000 K, held it at 3200 K for 4.5 ps, cooled it to 1400 K in 9 ps and then to 100 K, and relaxed it. r²SCAN at 500 eV (PAW, Γ point, dipole correction) then relaxed it for up to 12 steps, towards 0.12 eV/Å. Atoms tagged 0 stayed where the potentials put them, and those tagged 2 moved as one body. The undoped stacks' and crystalline oxides' values were calculated beforehand in the DFT code, with the same PAW files. A threshold shift is the vacuum step of a blank, which is the same stack with a layer of HfO₂, less this stack's.", "check_against_measurements": "This method missed its check: for six elements, differences between mean shifts were 0.32 V off, where 0.25 was allowed and predicting no change gives 0.44. That supports a large change's direction, and not its size. The other quantities are unchecked. No measured shift was compared for Ba. Measured with Sr alone, in other stacks: the most negative of five caps of unknown dose (Kirsch et al., Applied Physics Letters, 2008), whose shifts were 0.25 to 0.6 V in size (Sivasubramani et al., VLSI Symposium 2007).", "limits": "There is no silicon channel, gate metal or fixed charge, and the layer was put at the interface by hand. The potentials have no explicit long-range electrostatics. PET-MAD's energies favour large dipoles more than r²SCAN's do, so it probably exaggerates differences between layers. The slab's free faces can set its gap. The melt's height is fixed by an assumed volume for each oxide, which the added thickness mostly repeats.", "note": "This is one small glass. Its step scatters from glass to glass by 0.6 to 1.2 V, depending on the layer, so only the mean of many is a prediction. A state's shares are as the DFT code divides it among the atoms, and another division would give other shares.", "zero_of_the_shifts": "The blank only adds HfO₂ to HfO₂, which should shift nothing, yet its vacuum step lies 0.26 ± 0.05 V from that of the stack with no layer, for an unknown cause. So the zero of these shifts is unsure by about that much, and those from the blank were mostly more negative than the measured ones.", "threshold_shift_of_all_cells_V": {"mean": -1.174, "standard_error": 0.09, "cells": 127, "mean_from_the_stack_with_no_layer": -0.912}, "r2SCAN": {"vacuum_step_hafnia_less_silica_eV": -1.024, "slab_gap_eV": 4.26, "highest_filled_state_shares": {"Si": 0.0, "O": 0.95, "Hf": 0.05, "Sr": 0.0, "Ba": 0.0}, "lowest_empty_state_shares": {"Si": 0.01, "O": 0.54, "Hf": 0.32, "Sr": 0.02, "Ba": 0.1}, "threshold_shift_V": -0.908, "largest_force_left_eV_per_angstrom": 0.053, "dopants": {"Ba": {"effective_coordination_number": 4.75, "oxygen_bond_angstrom": 2.67, "share_of_its_oxygens_on_Si": 0.39, "share_of_its_oxygens_on_Hf": 0.67}, "Sr": {"effective_coordination_number": 6.01, "oxygen_bond_angstrom": 2.559, "share_of_its_oxygens_on_Si": 0.38, "share_of_its_oxygens_on_Hf": 0.62}}, "Si_O_Si_bridges": 44, "oxygens_on_one_Si": 8, "O_O_bonds": 0}, "structure_from_the_learned_potentials": {"cell_angstrom": [10.5, 10.5, 29.0], "elements": "Si O O O O Si Si O O O Si O Si O O Si Si O Si Si O O O O O O O Si O O Si O O O O O O O Si O Si Si O O Si O Si O O O O Si O O O O Si O O O Si O O Si O O Si O O Si Si Si O Hf Hf O O O O O O O O Hf O Hf O O O O O Hf O Hf O Hf O O O O O Hf Hf O O Hf Hf O O O O O Hf Hf O O O O Hf Hf O O O O Hf Hf O O O O Hf Hf O O Hf Hf O Hf Hf O O O Hf O O O Sr O Sr O O Ba O Sr Ba Sr Ba O Ba O", "tags": "0000010110110111001010101011001011000011011001010110110111100001101001002212221211111122212121211221211122121112221111221221121112222221122122111111111111111111", "positions_angstrom": [[2.89, 8.423, 5.601], [7.888, 6.806, 5.949], [8.286, 2.009, 6.927], [9.665, 8.575, 5.453], [4.387, 8.602, 5.025], [7.554, 5.522, 11.932], [6.776, 9.222, 8.482], [4.211, 3.38, 9.664], [9.385, 9.124, 11.781], [8.072, 8.752, 7.618], [9.459, 0.235, 12.068], [0.067, 6.027, 10.24], [1.938, 3.24, 6.668], [6.978, 10.372, 9.603], [8.314, 8.82, 14.151], [9.446, 5.06, 9.585], [1.843, 8.073, 8.142], [3.144, 2.26, 6.188], [8.245, 8.309, 12.648], [1.388, 6.0, 6.143], [6.106, 6.156, 11.541], [4.971, 0.527, 5.436], [2.367, 9.643, 12.022], [1.742, 9.541, 5.244], [8.174, 4.984, 10.564], [8.966, 5.626, 8.137], [8.526, 6.692, 12.572], [6.845, 3.744, 14.448], [0.643, 9.047, 7.601], [0.4, 2.81, 6.364], [0.207, 2.072, 9.793], [2.182, 4.626, 5.905], [4.255, 7.926, 11.211], [7.458, 4.328, 13.01], [7.006, 9.18, 5.191], [5.868, 2.868, 5.88], [1.496, 6.551, 7.674], [10.315, 5.756, 5.845], [2.658, 8.319, 11.245], [6.778, 8.564, 11.972], [8.16, 8.385, 6.024], [6.585, 0.706, 10.996], [7.82, 2.547, 14.897], [10.125, 0.452, 5.973], [8.85, 5.644, 6.514], [1.773, 2.262, 10.338], [0.329, 9.528, 6.063], [2.135, 8.249, 9.69], [4.987, 1.571, 7.939], [10.034, 3.538, 9.622], [1.892, 7.034, 11.984], [9.874, 1.693, 6.945], [10.131, 1.138, 10.932], [6.279, 7.946, 9.442], [2.157, 7.042, 5.165], [5.364, 0.414, 11.962], [5.814, 7.68, 10.977], [2.337, 4.813, 10.647], [7.885, 0.754, 12.024], [5.635, 9.435, 7.355], [4.702, 1.822, 6.347], [6.578, 3.609, 8.241], [3.113, 8.473, 7.218], [1.165, 5.682, 11.409], [6.368, 2.172, 10.321], [1.97, 3.516, 8.253], [2.617, 3.537, 9.722], [10.328, 1.296, 8.43], [8.047, 4.34, 6.05], [5.534, 2.665, 9.051], [7.188, 3.207, 6.772], [5.518, 9.542, 5.742], [3.453, 2.103, 22.147], [10.452, 0.633, 23.54], [3.61, 8.961, 16.125], [6.948, 2.103, 22.151], [5.198, 4.59, 23.917], [5.203, 7.032, 23.968], [6.923, 8.077, 18.361], [5.204, 9.84, 23.913], [4.727, 7.388, 16.495], [7.804, 0.518, 16.827], [8.706, 3.433, 20.391], [3.507, 4.426, 19.619], [4.962, 8.556, 20.237], [8.837, 7.554, 18.646], [10.449, 4.631, 21.96], [10.447, 7.354, 22.154], [10.458, 9.882, 21.956], [8.257, 5.632, 18.979], [1.705, 9.837, 23.911], [3.372, 10.045, 19.837], [3.45, 4.632, 21.961], [1.604, 7.3, 18.275], [10.45, 2.106, 22.154], [5.059, 7.378, 18.581], [9.292, 0.872, 19.198], [3.451, 7.352, 22.157], [8.698, 4.59, 23.915], [4.748, 0.558, 18.923], [6.955, 7.35, 22.148], [1.252, 3.757, 16.668], [8.943, 1.895, 17.566], [5.49, 5.479, 18.99], [1.705, 1.779, 23.963], [3.453, 0.633, 23.538], [0.149, 10.028, 19.859], [8.697, 7.035, 23.975], [1.905, 8.36, 15.476], [3.024, 3.636, 17.845], [8.891, 8.729, 20.295], [3.457, 9.877, 21.956], [6.951, 5.884, 23.544], [8.699, 3.22, 22.442], [5.162, 3.31, 20.265], [1.708, 8.602, 20.29], [1.553, 5.863, 16.865], [4.436, 0.036, 15.318], [6.95, 0.635, 23.542], [8.7, 8.47, 22.439], [2.106, 3.53, 14.957], [1.698, 4.587, 23.916], [8.705, 9.843, 23.907], [3.199, 8.826, 18.095], [8.506, 5.013, 16.827], [1.7, 8.468, 22.439], [3.146, 6.355, 19.181], [9.959, 4.552, 15.583], [1.75, 0.667, 19.647], [5.198, 1.784, 23.97], [5.2, 3.223, 22.442], [5.204, 8.468, 22.441], [1.694, 7.029, 23.969], [6.951, 9.88, 21.959], [10.446, 5.883, 23.545], [6.925, 4.228, 19.733], [1.649, 3.787, 20.246], [1.701, 3.221, 22.44], [3.448, 5.882, 23.547], [0.14, 6.448, 19.351], [8.699, 1.783, 23.969], [6.952, 4.628, 21.96], [10.325, 4.565, 19.87], [0.134, 1.888, 16.468], [7.378, 3.301, 17.951], [5.3, 3.297, 14.334], [6.788, 0.289, 14.375], [6.943, 4.969, 15.549], [0.195, 6.594, 14.574], [9.083, 6.897, 16.713], [0.055, 8.8, 18.156], [10.187, 9.87, 15.659], [0.544, 4.966, 12.685], [6.952, 10.288, 19.548], [5.055, 2.091, 16.99], [10.045, 3.024, 13.77], [3.884, 5.369, 14.809], [10.127, 0.641, 13.452], [3.216, 1.213, 12.928], [10.031, 3.853, 18.024]]}, "structure_after_r2SCAN": {"cell_angstrom": [10.5, 10.5, 29.0], "elements": "Si O O O O Si Si O O O Si O Si O O Si Si O Si Si O O O O O O O Si O O Si O O O O O O O Si O Si Si O O Si O Si O O O O Si O O O O Si O O O Si O O Si O O Si O O Si Si Si O Hf Hf O O O O O O O O Hf O Hf O O O O O Hf O Hf O Hf O O O O O Hf Hf O O Hf Hf O O O O O Hf Hf O O O O Hf Hf O O O O Hf Hf O O O O Hf Hf O O Hf Hf O Hf Hf O O O Hf O O O Sr O Sr O O Ba O Sr Ba Sr Ba O Ba O", "tags": "0000010110110111001010101011001011000011011001010110110111100001101001002212221211111122212121211221211122121112221111221221121112222221122122111111111111111111", "positions_angstrom": [[2.89, 8.423, 5.601], [7.888, 6.806, 5.949], [8.286, 2.009, 6.927], [9.665, 8.575, 5.453], [4.387, 8.602, 5.025], [7.344, 5.443, 11.801], [6.776, 9.222, 8.482], [4.185, 3.351, 9.673], [9.216, 9.044, 11.672], [8.072, 8.752, 7.618], [9.338, 0.149, 11.999], [0.01, 6.014, 10.258], [1.938, 3.24, 6.668], [6.956, 10.36, 9.604], [8.121, 8.733, 14.043], [9.409, 5.044, 9.58], [1.843, 8.073, 8.142], [3.144, 2.26, 6.188], [8.065, 8.243, 12.54], [1.388, 6.0, 6.143], [5.938, 6.095, 11.339], [4.971, 0.527, 5.436], [2.224, 9.558, 12.059], [1.742, 9.541, 5.244], [8.104, 4.918, 10.503], [8.966, 5.626, 8.137], [8.296, 6.61, 12.486], [6.362, 3.602, 14.179], [0.643, 9.047, 7.601], [0.4, 2.81, 6.364], [0.151, 2.054, 9.799], [2.182, 4.626, 5.905], [4.145, 7.927, 11.119], [7.146, 4.22, 12.825], [7.006, 9.18, 5.191], [5.868, 2.868, 5.88], [1.496, 6.551, 7.674], [10.315, 5.756, 5.845], [2.554, 8.274, 11.244], [6.596, 8.514, 11.905], [8.16, 8.385, 6.024], [6.488, 0.69, 10.973], [7.323, 2.413, 14.686], [10.125, 0.452, 5.973], [8.85, 5.644, 6.514], [1.723, 2.205, 10.319], [0.329, 9.528, 6.063], [2.033, 8.244, 9.696], [4.987, 1.571, 7.939], [10.02, 3.533, 9.622], [1.876, 6.942, 11.975], [9.874, 1.693, 6.945], [9.979, 1.137, 10.897], [6.229, 7.927, 9.37], [2.157, 7.042, 5.165], [5.217, 0.393, 11.862], [5.682, 7.644, 10.865], [2.274, 4.736, 10.679], [7.769, 0.684, 12.026], [5.635, 9.435, 7.355], [4.702, 1.822, 6.347], [6.578, 3.609, 8.241], [3.113, 8.473, 7.218], [1.097, 5.623, 11.414], [6.362, 2.17, 10.311], [1.97, 3.516, 8.253], [2.587, 3.489, 9.727], [10.328, 1.296, 8.43], [8.047, 4.34, 6.05], [5.524, 2.668, 9.048], [7.188, 3.207, 6.772], [5.518, 9.542, 5.742], [2.805, 1.962, 21.847], [9.804, 0.491, 23.24], [3.08, 8.811, 15.84], [6.3, 1.961, 21.851], [4.549, 4.449, 23.617], [4.555, 6.89, 23.668], [6.292, 7.931, 18.054], [4.556, 9.698, 23.613], [4.138, 7.207, 16.186], [7.199, 0.372, 16.605], [8.068, 3.29, 20.092], [2.88, 4.309, 19.377], [4.336, 8.415, 19.942], [8.204, 7.405, 18.347], [9.801, 4.489, 21.66], [9.799, 7.213, 21.854], [9.809, 9.74, 21.656], [7.629, 5.498, 18.71], [1.057, 9.695, 23.611], [2.75, 9.904, 19.537], [2.802, 4.49, 21.661], [0.996, 7.164, 17.997], [9.802, 1.964, 21.854], [4.434, 7.232, 18.287], [8.661, 0.726, 18.939], [2.802, 7.21, 21.857], [8.05, 4.449, 23.615], [4.122, 0.436, 18.642], [6.306, 7.208, 21.848], [0.683, 3.59, 16.435], [8.309, 1.773, 17.33], [4.858, 5.353, 18.729], [1.056, 1.637, 23.663], [2.805, 0.491, 23.238], [-0.487, 9.873, 19.577], [8.048, 6.893, 23.674], [1.354, 8.204, 15.286], [2.415, 3.498, 17.624], [8.245, 8.573, 19.999], [2.808, 9.735, 21.656], [6.303, 5.743, 23.244], [8.051, 3.079, 22.142], [4.527, 3.174, 19.976], [1.081, 8.454, 19.988], [0.966, 5.704, 16.595], [3.93, -0.082, 15.1], [6.301, 0.493, 23.242], [8.052, 8.329, 22.139], [1.653, 3.231, 14.808], [1.05, 4.445, 23.616], [8.056, 9.702, 23.607], [2.625, 8.681, 17.795], [7.937, 4.85, 16.549], [1.052, 8.326, 22.139], [2.522, 6.222, 18.896], [9.414, 4.411, 15.31], [1.111, 0.492, 19.286], [4.55, 1.642, 23.67], [4.551, 3.081, 22.142], [4.555, 8.327, 22.14], [1.046, 6.888, 23.669], [6.303, 9.739, 21.659], [9.798, 5.741, 23.245], [6.29, 4.096, 19.452], [1.007, 3.644, 19.959], [1.053, 3.079, 22.14], [2.799, 5.741, 23.247], [-0.471, 6.298, 19.047], [8.05, 1.642, 23.669], [6.303, 4.486, 21.66], [9.692, 4.432, 19.589], [-0.451, 1.778, 16.285], [6.743, 3.166, 17.676], [4.828, 3.171, 13.947], [6.366, 0.081, 14.244], [6.372, 4.827, 15.275], [-0.351, 6.533, 14.482], [8.49, 6.727, 16.442], [-0.571, 8.648, 17.885], [9.856, 9.862, 15.545], [0.45, 4.906, 12.676], [6.323, 10.134, 19.244], [4.408, 2.012, 16.728], [9.59, 2.93, 13.495], [3.282, 5.214, 14.454], [10.063, 0.554, 13.345], [2.956, 1.241, 12.85], [9.407, 3.727, 17.745]]}, "run_times": ["melt and quench of 2 cells with the learned potential PET-MAD, 64 runs (160 atoms): 2,020 to 5,320 s each on 4 vCPUs (AMD EPYC, Intel Xeon).", "r²SCAN relaxation, 127 runs (160 atoms): 115 to 1,219 s each on 16 vCPUs (AMD EPYC, Intel Xeon).", "HSE06 single point, 4 runs (160 atoms): 393 to 486 s each on 16 vCPUs (AMD EPYC)."]}